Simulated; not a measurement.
{"material": "amorphous SiO₂/largely crystalline HfO₂ with an oxide layer of 50% Ce and 50% Ga", "family": "dipole layers between amorphous silica and largely crystalline hafnia", "design": {"dopant": "Ce", "codopant": "Ga", "share": 50}, "added_cations_1e14_per_cm2": {"Ce": 3.63, "Ga": 3.63}, "method": "Learned potentials made this structure. NEP89 quenched the two films, and PET-MAD relaxed them, and then, with every mass set to 25 u, melted the middle of the stack at 5000 K, held it at 3200 K for 4.5 ps, cooled it to 1400 K in 9 ps and then to 100 K, and relaxed it. r²SCAN at 500 eV (PAW, Γ point, dipole correction) then relaxed it for up to 12 steps, towards 0.12 eV/Å. Atoms tagged 0 stayed where the potentials put them, and those tagged 2 moved as one body. The undoped stacks' and crystalline oxides' values were calculated beforehand in the DFT code, with the same PAW files. A threshold shift is the vacuum step of a blank, which is the same stack with a layer of HfO₂, less this stack's.", "check_against_measurements": "This method missed its check: for six elements, differences between mean shifts were 0.32 V off, where 0.25 was allowed and predicting no change gives 0.44. That supports a large change's direction, and not its size. The other quantities are unchecked. No measured shift was compared for Ce. No measured shift was compared for Ga.", "limits": "There is no silicon channel, gate metal or fixed charge, and the layer was put at the interface by hand. The potentials have no explicit long-range electrostatics. PET-MAD's energies favour large dipoles more than r²SCAN's do, so it probably exaggerates differences between layers. The slab's free faces can set its gap. The melt's height is fixed by an assumed volume for each oxide, which the added thickness mostly repeats.", "note": "This is one small glass. Its step scatters from glass to glass by 0.6 to 1.2 V, depending on the layer, so only the mean of many is a prediction. A state's shares are as the DFT code divides it among the atoms, and another division would give other shares.", "zero_of_the_shifts": "The blank only adds HfO₂ to HfO₂, which should shift nothing, yet its vacuum step lies 0.26 ± 0.05 V from that of the stack with no layer, for an unknown cause. So the zero of these shifts is unsure by about that much, and those from the blank were mostly more negative than the measured ones. This layer's mean shift is negative from the blank and positive from the stack with no layer, so the calculation doesn't show which way it moves a threshold.", "threshold_shift_of_all_cells_V": {"mean": -0.253, "standard_error": 0.059, "cells": 126, "mean_from_the_stack_with_no_layer": 0.024}, "r2SCAN": {"vacuum_step_hafnia_less_silica_eV": -1.699, "slab_gap_eV": 1.79, "highest_filled_state_shares": {"O": 0.92, "Si": 0.01, "Hf": 0.02, "Ce": 0.04, "Ga": 0.02}, "lowest_empty_state_shares": {"O": 0.03, "Si": 0.0, "Hf": 0.0, "Ce": 0.97, "Ga": 0.0}, "threshold_shift_V": 0.009, "largest_force_left_eV_per_angstrom": 0.096, "dopants": {"Ce": {"effective_coordination_number": 3.87, "oxygen_bond_angstrom": 2.165, "share_of_its_oxygens_on_Si": 0.5, "share_of_its_oxygens_on_Hf": 0.38}, "Ga": {"effective_coordination_number": 3.93, "oxygen_bond_angstrom": 1.854, "share_of_its_oxygens_on_Si": 0.27, "share_of_its_oxygens_on_Hf": 0.67}}, "Si_O_Si_bridges": 41, "oxygens_on_one_Si": 14, "O_O_bonds": 0}, "structure_from_the_learned_potentials": {"cell_angstrom": [10.5, 10.5, 29.0], "elements": "O O O O O O O O O Si O O Si Si O Si Si Si O O O O O O O Si O O O O O Si O O O O O O O O O O Si Si Si O Si O O O Si O O O Si Si O O Si Si Si O Si O Si Si O O Si O Si Si O Hf O O O O O O O Hf Hf O O O Hf Hf O Hf O O O Hf Hf O Hf O O O Hf O O O O O O Hf O O O O Hf O O Hf O Hf Hf O O O O Hf O Hf O O O O O Hf O Hf Hf O Hf Hf O Hf O Hf O O O O Ce O Ga O Ga O O Ce O O O O Ce Ga Ce O O Ga O O", "tags": "1001000100101011101011011101100011011110001100100000001011101111101100002221211212211121211222111111121212112122211111221221121112222212212221221111111111111111111111", "positions_angstrom": [[0.845, 1.858, 12.499], [7.977, 2.748, 6.901], [0.426, 9.484, 7.483], [9.361, 9.771, 13.628], [2.584, 2.646, 5.773], [4.185, 0.449, 6.234], [9.515, 9.741, 5.296], [1.691, 5.746, 9.908], [2.039, 4.202, 7.799], [7.746, 1.691, 8.096], [8.306, 8.003, 11.882], [6.371, 1.012, 7.639], [2.44, 1.694, 9.547], [0.568, 9.525, 5.856], [4.947, 4.875, 10.993], [5.413, 5.552, 9.588], [2.923, 7.699, 13.186], [9.56, 9.828, 8.271], [6.663, 9.494, 10.408], [1.297, 8.131, 5.359], [8.694, 6.314, 9.998], [3.724, 2.689, 10.026], [8.597, 4.931, 5.659], [0.165, 7.146, 11.414], [7.479, 2.076, 9.624], [0.256, 2.881, 11.385], [0.085, 3.268, 6.271], [4.408, 9.2, 15.762], [5.925, 7.085, 9.649], [8.351, 9.051, 7.515], [9.152, 0.88, 8.101], [5.559, 10.349, 6.892], [3.781, 3.079, 12.739], [0.662, 4.429, 11.822], [2.138, 6.81, 7.535], [4.83, 0.056, 12.386], [9.618, 8.997, 9.715], [6.13, 2.814, 11.658], [2.442, 6.377, 12.37], [9.245, 4.48, 8.243], [2.243, 1.184, 7.925], [7.773, 6.522, 7.61], [1.208, 5.912, 11.417], [3.627, 9.948, 11.473], [9.147, 3.828, 6.735], [1.614, 5.299, 5.476], [4.565, 3.322, 11.312], [8.038, 7.598, 5.274], [1.598, 0.23, 5.523], [6.657, 4.666, 8.87], [1.607, 3.85, 6.281], [4.051, 5.562, 8.793], [10.165, 6.702, 6.639], [6.602, 9.758, 5.752], [7.632, 2.202, 11.209], [1.216, 6.734, 6.2], [9.109, 2.921, 11.357], [2.566, 9.121, 12.442], [5.535, 8.686, 9.601], [2.69, 1.112, 6.356], [5.113, 7.86, 15.143], [2.719, 0.42, 10.518], [9.312, 7.672, 10.669], [4.162, 8.773, 10.474], [8.158, 0.522, 16.322], [8.066, 5.465, 8.791], [1.029, 2.434, 9.988], [7.641, 0.994, 12.274], [8.619, 6.443, 6.237], [5.19, 9.317, 8.124], [2.451, 5.576, 8.547], [8.099, 9.102, 5.903], [5.539, 3.989, 21.909], [4.069, 7.49, 23.296], [2.774, 2.243, 23.672], [4.581, 4.626, 18.45], [5.216, 9.239, 23.722], [9.513, 5.607, 19.806], [8.558, 9.523, 16.87], [8.069, 3.991, 21.719], [6.964, 5.705, 20.111], [6.656, 5.739, 22.2], [1.405, 2.242, 22.197], [1.73, 2.211, 20.14], [1.936, 5.822, 19.985], [4.528, 7.469, 18.612], [1.406, 9.241, 22.194], [0.46, 5.573, 18.334], [10.467, 2.239, 23.723], [3.143, 0.566, 19.631], [9.756, 3.843, 17.874], [2.775, 9.244, 23.669], [2.773, 5.745, 23.67], [4.069, 0.489, 23.299], [8.2, 3.97, 19.548], [6.928, 2.182, 20.01], [3.142, 3.952, 19.621], [4.29, 2.279, 19.608], [10.241, 8.191, 15.766], [9.547, 7.202, 17.923], [3.409, 0.352, 16.347], [2.819, 7.491, 21.712], [1.518, 9.844, 16.453], [5.214, 5.739, 23.722], [2.289, 1.219, 17.896], [8.024, 5.742, 23.676], [0.655, 5.483, 16.312], [5.769, 2.398, 18.117], [0.289, 3.992, 21.91], [7.016, 3.904, 17.928], [0.29, 7.492, 21.909], [10.468, 9.241, 23.722], [9.32, 7.491, 23.302], [8.578, 5.711, 15.385], [1.763, 3.946, 18.235], [8.272, 7.506, 16.111], [4.025, 9.296, 20.238], [0.067, 9.073, 17.865], [4.068, 3.988, 23.3], [8.069, 0.491, 21.717], [9.477, 2.291, 19.896], [8.025, 2.243, 23.677], [8.071, 7.49, 21.718], [0.509, 2.27, 18.495], [7.048, 7.11, 17.781], [6.657, 2.241, 22.202], [6.901, 9.235, 19.928], [9.468, 1.372, 15.834], [6.729, 8.105, 14.869], [2.819, 0.491, 21.713], [5.541, 0.491, 21.91], [9.322, 0.49, 23.3], [0.29, 0.491, 21.906], [1.404, 5.742, 22.196], [2.79, 7.731, 19.6], [5.216, 2.24, 23.726], [6.657, 9.24, 22.199], [8.442, 0.503, 19.58], [5.543, 7.49, 21.909], [9.319, 3.99, 23.303], [8.025, 9.243, 23.675], [8.229, 7.29, 19.548], [2.817, 3.991, 21.715], [10.466, 5.741, 23.724], [2.638, 1.081, 14.633], [7.036, 0.424, 15.143], [5.914, 1.98, 14.134], [0.904, 3.442, 14.649], [5.45, 6.074, 17.707], [4.897, 6.515, 16.011], [1.243, 7.11, 15.91], [1.615, 7.424, 17.851], [4.675, 0.118, 18.164], [9.574, 3.882, 15.417], [9.34, 9.079, 19.632], [2.029, 7.858, 14.511], [7.449, 1.1, 17.742], [10.122, 0.5, 18.328], [0.51, 10.153, 14.452], [2.154, 2.558, 13.623], [7.042, 9.45, 12.582], [7.355, 3.16, 14.538], [1.58, 9.357, 19.712], [5.373, 9.097, 18.968], [4.858, 1.986, 16.309], [4.495, 7.63, 13.607]]}, "structure_after_r2SCAN": {"cell_angstrom": [10.5, 10.5, 29.0], "elements": "O O O O O O O O O Si O O Si Si O Si Si Si O O O O O O O Si O O O O O Si O O O O O O O O O O Si Si Si O Si O O O Si O O O Si Si O O Si Si Si O Si O Si Si O O Si O Si Si O Hf O O O O O O O Hf Hf O O O Hf Hf O Hf O O O Hf Hf O Hf O O O Hf O O O O O O Hf O O O O Hf O O Hf O Hf Hf O O O O Hf O Hf O O O O O Hf O Hf Hf O Hf Hf O Hf O Hf O O O O Ce O Ga O Ga O O Ce O O O O Ce Ga Ce O O Ga O O", "tags": "1001000100101011101011011101100011011110001100100000001011101111101100002221211212211121211222111111121212112122211111221221121112222212212221221111111111111111111111", "positions_angstrom": [[0.724, 1.872, 12.399], [7.977, 2.748, 6.901], [0.426, 9.484, 7.483], [9.253, 9.871, 13.358], [2.584, 2.646, 5.773], [4.185, 0.449, 6.234], [9.515, 9.741, 5.296], [1.602, 5.738, 9.854], [2.039, 4.202, 7.799], [7.746, 1.691, 8.096], [8.221, 7.964, 11.853], [6.371, 1.012, 7.639], [2.4, 1.78, 9.495], [0.568, 9.525, 5.856], [4.932, 4.976, 10.992], [5.424, 5.597, 9.569], [2.886, 7.76, 13.006], [9.56, 9.828, 8.271], [6.68, 9.564, 10.361], [1.297, 8.131, 5.359], [8.704, 6.302, 9.994], [3.655, 2.822, 9.929], [8.597, 4.931, 5.659], [0.126, 7.169, 11.429], [7.471, 2.137, 9.589], [0.182, 2.942, 11.304], [0.085, 3.268, 6.271], [4.324, 9.176, 15.59], [5.924, 7.128, 9.631], [8.351, 9.051, 7.515], [9.152, 0.88, 8.101], [5.559, 10.349, 6.892], [3.678, 3.162, 12.619], [0.644, 4.454, 11.814], [2.138, 6.81, 7.535], [4.784, 0.187, 12.345], [9.605, 9.001, 9.721], [6.032, 2.872, 11.538], [2.442, 6.407, 12.236], [9.245, 4.48, 8.243], [2.243, 1.184, 7.925], [7.773, 6.522, 7.61], [1.162, 5.937, 11.365], [3.616, 10.049, 11.416], [9.147, 3.828, 6.735], [1.614, 5.299, 5.476], [4.489, 3.43, 11.218], [8.038, 7.598, 5.274], [1.598, 0.23, 5.523], [6.657, 4.666, 8.87], [1.607, 3.85, 6.281], [4.051, 5.562, 8.793], [10.165, 6.702, 6.639], [6.602, 9.758, 5.752], [7.571, 2.313, 11.162], [1.216, 6.734, 6.2], [9.041, 3.064, 11.308], [2.506, 9.2, 12.306], [5.552, 8.728, 9.593], [2.69, 1.112, 6.356], [5.043, 7.868, 14.931], [2.72, 0.538, 10.487], [9.266, 7.678, 10.671], [4.186, 8.856, 10.469], [8.007, 0.581, 16.013], [8.066, 5.465, 8.791], [0.971, 2.498, 9.922], [7.574, 1.121, 12.214], [8.619, 6.443, 6.237], [5.19, 9.317, 8.124], [2.451, 5.576, 8.547], [8.099, 9.102, 5.903], [5.334, 4.07, 21.534], [3.864, 7.571, 22.921], [2.568, 2.324, 23.296], [4.41, 4.59, 18.102], [5.011, 9.321, 23.347], [9.33, 5.683, 19.464], [8.448, 9.599, 16.562], [7.863, 4.072, 21.344], [6.757, 5.791, 19.728], [6.45, 5.821, 21.825], [1.2, 2.324, 21.821], [1.524, 2.283, 19.762], [1.754, 5.879, 19.619], [4.408, 7.435, 18.326], [1.201, 9.323, 21.819], [0.28, 5.63, 17.98], [10.262, 2.321, 23.348], [2.964, 0.624, 19.282], [9.553, 3.928, 17.526], [2.569, 9.326, 23.294], [2.567, 5.827, 23.295], [3.864, 0.571, 22.924], [8.035, 4.053, 19.179], [6.737, 2.291, 19.64], [2.927, 3.994, 19.261], [4.093, 2.333, 19.303], [10.116, 8.252, 15.41], [9.418, 7.29, 17.604], [3.291, 0.36, 16.07], [2.614, 7.573, 21.337], [1.386, 9.915, 16.14], [5.009, 5.82, 23.346], [2.143, 1.296, 17.543], [7.818, 5.824, 23.3], [0.441, 5.547, 15.972], [5.568, 2.521, 17.826], [0.084, 4.073, 21.535], [6.817, 4.046, 17.564], [0.085, 7.573, 21.534], [10.262, 9.322, 23.347], [9.115, 7.572, 22.927], [8.407, 5.765, 15.049], [1.575, 4.008, 17.856], [8.186, 7.539, 15.808], [3.843, 9.342, 19.875], [-0.061, 9.152, 17.562], [3.863, 4.07, 22.925], [7.864, 0.572, 21.342], [9.292, 2.37, 19.516], [7.82, 2.324, 23.301], [7.865, 7.571, 21.342], [0.324, 2.337, 18.1], [6.924, 7.202, 17.46], [6.451, 2.323, 21.826], [6.716, 9.313, 19.571], [9.298, 1.475, 15.559], [6.64, 8.178, 14.633], [2.614, 0.573, 21.338], [5.336, 0.573, 21.534], [9.116, 0.571, 22.925], [0.085, 0.572, 21.53], [1.199, 5.824, 21.821], [2.642, 7.769, 19.229], [5.01, 2.321, 23.351], [6.452, 9.322, 21.824], [8.269, 0.57, 19.216], [5.338, 7.571, 21.533], [9.114, 4.072, 22.928], [7.82, 9.325, 23.299], [8.069, 7.382, 19.209], [2.611, 4.073, 21.34], [10.261, 5.823, 23.349], [2.616, 1.059, 14.329], [6.898, 0.434, 14.831], [5.718, 2.048, 13.915], [0.839, 3.377, 14.588], [5.409, 6.025, 17.452], [4.871, 6.486, 15.739], [1.087, 7.154, 15.61], [1.481, 7.466, 17.501], [4.518, 0.181, 17.861], [9.375, 3.896, 15.092], [9.172, 9.161, 19.309], [1.998, 7.923, 14.323], [7.277, 1.188, 17.404], [9.974, 0.559, 18.008], [0.46, 10.2, 14.132], [2.065, 2.608, 13.491], [7.061, 9.538, 12.535], [7.228, 3.212, 14.304], [1.41, 9.408, 19.325], [5.197, 9.114, 18.606], [4.707, 2.036, 16.008], [4.456, 7.694, 13.387]]}, "run_times": ["melt and quench of 2 cells with the learned potential PET-MAD, 64 runs (166 atoms): 2,570 to 5,156 s each on 4 vCPUs (AMD EPYC, Intel Xeon).", "r²SCAN relaxation, 128 runs (166 atoms): 388 to 4,850 s each on 16 vCPUs (AMD EPYC, Intel Xeon).", "HSE06 single point, 4 runs (166 atoms): 879 to 1,239 s each on 16 vCPUs (AMD EPYC, Intel Xeon)."]}